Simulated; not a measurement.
{"formula": "Sr2PtGa4Ge3", "space_group": "P-4m2", "property": "orbital make-up of the electronic states", "method": {"name": "r²SCAN, with Löwdin's projections of the states", "program": "our DFT code", "known_error": "In our tests on 61 crystals, our DFT code and VASP agreed within 0.05 eV on a centre and 1 point on a share nine times in ten, but another choice of orbitals often changes a share by 10 to 60% of itself, and typically moves a centre by 0.1 eV, or by 0.3 for an early metal's d and 0.7 for a metal's p."}, "notes": ["Our DFT code projects the states on free atoms' orbitals, made orthogonal by Löwdin's method, and our own script averages over energy, so counts and shares are approximate.", "A shell's centre is the mean energy of the middle 80% of its filled states, over all its element's atoms, and its marks are the means around their 10% and 90% points. Its count includes its share of the bonds, so a formally empty shell has one too.", "Energies are from the Fermi level, and states are counted down to −12 eV, or −17 for Ga 4s, Ga 4p, Ge 4s and Ge 4p. A shell may have gaps between its marks, so its centre is a mean and needn't be a level. Weight in a distant band can pull a mark far out, and the centre too.", "Densities of states are of both spins, and are converged to about 5%, except beside narrow peaks and in dips. Those at the Fermi level are averaged over about 0.1 eV, so beside a steep edge they take in its tail.", "The rest of the states lies in shells that aren't named, such as most elements' outer s, or in no orbital, as between the atoms. Most metals' empty p shells aren't projected on, so their neighbours' counts and shares take in part of that weight.", "The empty d shell of Sr is projected on for the shares, and not for the counts.", "The d shell of Sr is wide enough to take in part of the neighbours' states, so its weight at the Fermi level can be too high.", "These states are calculated without spin–orbit coupling, which would split Pt 5d."], "structure": {"cell": {"a": 4.536, "c": 10.283}, "sites": [["Sr", "2g", 0, 0.5, 0.2414], ["Pt", "1a", 0, 0, 0], ["Ga", "1c", 0.5, 0.5, 0.5], ["Ga", "1d", 0, 0, 0.5], ["Ga", "2g", 0, 0.5, 0.8808], ["Ge", "1b", 0.5, 0.5, 0], ["Ge", "2g", 0, 0.5, 0.6294]], "relaxed_in": "r²SCAN", "starting_structure": "a calculated one from the Alexandria database"}, "values": {"filled_shells": {"Pt 5d": {"electrons_per_atom": 9.1, "centre_eV": -3.21, "lower_mark_eV": -4.6, "upper_mark_eV": -1.7}, "Ga 4s": {"electrons_per_atom": 1.2, "centre_eV": -6.59, "lower_mark_eV": -10.7, "upper_mark_eV": -1.4}, "Ga 4p": {"electrons_per_atom": 2.2, "centre_eV": -4.03, "lower_mark_eV": -9.9, "upper_mark_eV": -0.7}, "Ge 4s": {"electrons_per_atom": 1.4, "centre_eV": -8.78, "lower_mark_eV": -11.2, "upper_mark_eV": -3.0}, "Ge 4p": {"electrons_per_atom": 3.0, "centre_eV": -3.63, "lower_mark_eV": -7.4, "upper_mark_eV": -1.0}}, "states_at_the_fermi_level_per_eV_per_atom": 0.26, "mean_states_per_eV_per_atom_in_ranges_from_the_fermi_level": {"−1.5 to 0 eV": 0.33, "−0.3 to 0 eV": 0.28, "0 to 0.3 eV": 0.29, "0 to 1.5 eV": 0.36}, "shares_at_the_fermi_level_percent": {"Ga 4p": 33, "Sr 4d": 18, "Ge 4p": 16, "Ga 4s": 12, "Pt 5d": 8, "Ge 4s": 7, "the rest": 7}, "states_at_the_fermi_level_per_eV_per_atom_of_its_element": {"Sr 4d": 0.24, "Pt 5d": 0.21, "Ga 4s": 0.075, "Ga 4p": 0.21, "Ge 4s": 0.058, "Ge 4p": 0.13}}, "ground_state": {"method": "r²SCAN", "program": "our DFT code", "energy_above_hull_meV_per_atom": 87, "magnetic_order": "none"}, "notes_on_the_results": {"notes": ["Within 1.5 eV of the Fermi level the density of states, per eV and atom and averaged over about 0.1 eV, is highest (0.55) at +1.05 eV. Within 1.5 eV of the Fermi level it is lowest (0.24) at +0.60 eV."]}, "run_times": {"this_property": ["Our DFT code, r²SCAN single point with density of states, 2 runs (10 atoms, 256 k-points, 1,575-point k-mesh for the density of states): 29 to 30 s each on 16 vCPUs (AMD EPYC).", "Of these, the runs added for the analysis of the shells (methods run: r²SCAN) used 7.7 vCPU-minutes.", "Of these, the runs added for the analysis of the Fermi level (methods run: r²SCAN) used 8.0 vCPU-minutes.", "A calculation may also rest on runs that weren't added for it."]}}